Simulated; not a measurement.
{"formula": "NiPdAuIn", "space_group": "F-43m", "property": "band gap", "method": {"name": "HSE06, without phonons or spin–orbit coupling", "program": "dft", "known_error": "In our tests HSE06 closed several narrow gaps, of up to 0.3 eV, and an optical one of 0.75 eV. A zero can also be false where the real crystal has a lower symmetry."}, "values": {"band_gap_eV": 0.0, "band_gap_with_spin_orbit_eV": null}, "structure": {"cell": {"a": 6.3}, "sites": [["Ni", "4a", 0, 0, 0], ["Pd", "4b", 0.5, 0.5, 0.5], ["Au", "4c", 0.25, 0.25, 0.25], ["In", "4d", 0.75, 0.75, 0.75]], "relaxed_in": "r²SCAN", "starting_structure": "a calculated one from the Open Quantum Materials Database"}, "ground_state": {"method": "r²SCAN", "program": "dft", "energy_above_hull_meV_per_atom": 90, "band_gap_eV": 0.0, "band_gap_with_spin_orbit_eV": 0.0, "magnetic_order": "none"}, "notes_on_the_results": {"notes": ["HSE06 with spin–orbit coupling wasn't run, since so plain a metal would have no gap with it either."]}, "run_times": {"this_property": ["HSE06 single point with band energies (4 atoms, 6×6×6 k-mesh, bands at 4 k-points): 30 s on 16 vCPUs (Intel Xeon)."]}}